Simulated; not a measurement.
{"formula": "Rb2UO2F4", "space_group": "C2/m", "property": "orbital make-up of the electronic states", "method": {"name": "r²SCAN, with Löwdin's projections of the states", "program": "our DFT code", "known_error": "In our tests on 61 crystals, our DFT code and VASP agreed within 0.05 eV on a centre and 1 point on a share nine times in ten, but another choice of orbitals often changes a share by 10 to 60% of itself, and typically moves a centre by 0.1 eV, or by 0.3 for an early metal's d and 0.7 for a metal's p."}, "notes": ["Our DFT code projects the states on free atoms' orbitals, made orthogonal by Löwdin's method, and our own script averages over energy, so counts and shares are approximate.", "A shell's centre is the mean energy of the middle 80% of its filled states, over all its element's atoms, and its marks are the means around their 10% and 90% points. Its count includes its share of the bonds, so a formally empty shell has one too.", "What a shell has below the lowest energy that is counted, as in the 2s bands of N, O and F, is left out, so its count can be short.", "Energies are from the valence-band top, and states are counted down to −12 eV, or −17 for Rb 4p. A shell may have gaps between its marks, so its centre is a mean and needn't be a level. Weight in a distant band can pull a mark far out, and the centre too.", "In reality the 5f states of U are much changed by spin–orbit coupling and by correlation, which are left out, so their figures are only a rough guide.", "The shares of the highest filled and the lowest empty state are means over any states that are degenerate with them. Those within 0.3 eV can differ, since a flatter band nearby can outweigh that state.", "The rest of the states lies in shells that aren't named, such as most elements' outer s, or in no orbital, as between the atoms. Most metals' empty p shells aren't projected on, so their neighbours' counts and shares take in part of that weight.", "The d shell of U is wide enough to take in part of the neighbours' states, so its weight in the filled states can be too high.", "These states are calculated without spin–orbit coupling, which would split Rb 4p.", "The remaining notes are on the crystal's structure and ground state.", "Where empty 5f levels set the gap, that in r²SCAN can be far narrower than a hybrid functional's, and we haven't tested it against measurement.", "With spin–orbit coupling a gap in r²SCAN is usually too narrow, so it needn't be nearer the real one than the gap without."], "values": {"filled_shells": {"Rb 4p": {"electrons_per_atom": 6.0, "centre_eV": -8.0, "lower_mark_eV": -8.2, "upper_mark_eV": -7.9}, "U 6d": {"electrons_per_atom": 1.6, "centre_eV": -3.07, "lower_mark_eV": -4.1, "upper_mark_eV": -1.8}, "U 5f": {"electrons_per_atom": 2.6, "centre_eV": -1.53, "lower_mark_eV": -2.8, "upper_mark_eV": 0.0}, "O 2p": {"electrons_per_atom": 4.5, "centre_eV": -1.77, "lower_mark_eV": -3.7, "upper_mark_eV": -0.7}, "F 2p": {"electrons_per_atom": 5.5, "centre_eV": -2.41, "lower_mark_eV": -3.4, "upper_mark_eV": -1.2}}, "shares_within_0.3_eV_of_the_valence_band_top_percent": {"U 5f": 39, "O 2p": 33, "F 2p": 17, "the rest": 11}, "shares_within_0.3_eV_of_the_conduction_band_bottom_percent": {"U 5f": 99}, "shares_of_the_highest_filled_state_percent": {"U 5f": 38, "O 2p": 32, "F 2p": 20, "the rest": 10}, "shares_of_the_lowest_empty_state_percent": {"U 5f": 100}}, "structure": {"cell": {"a": 10.637, "b": 6.446, "c": 4.757, "beta": 92.04}, "sites": [["Rb", "4i", 0.3376, 0, 0.6952], ["U", "2a", 0, 0, 0], ["O", "4i", 0.1344, 0, 0.2457], ["F", "8j", 0.0919, 0.255, 0.7786]], "relaxed_in": "r²SCAN", "starting_structure": "a calculated one, made by putting other elements into a structure from the Materials Project or the Crystallography Open Database and relaxing it with the learned potential PET-OMat"}, "ground_state": {"method": "r²SCAN", "program": "our DFT code", "energy_above_hull_meV_per_atom": 0, "magnetic_order": "none"}, "notes_on_the_results": {"notes": ["The highest energy at which Rb 4p holds most of the states is −7.83 eV, and the next band begins 4.20 eV above that."]}, "run_times": {"this_property": ["Our DFT code, r²SCAN single point with density of states (9 atoms, 150 k-points, 1,200-point k-mesh for the density of states): 17 s on 16 vCPUs (Intel Xeon)."]}}